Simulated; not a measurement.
{"formula": "Ca2Au5Zn5", "space_group": "Pmmm", "property": "Bader charges", "method": {"name": "r²SCAN, with Bader's analysis of the density", "program": "our DFT code", "known_error": "In our tests on over 100 crystals, our DFT code's and VASP's mean charges of an element differed by 0.01 e in the median, and by about 0.3 e at most, in perchlorates, where our DFT code's match a calculation with all the electrons."}, "notes": ["Sites are numbered by element in the order of the structure's list, and are given only where an element's atoms differ by 0.05 e or more.", "A Bader charge is not an oxidation state: in a salt it's usually smaller, and in an alloy it also counts how the atoms share the space.", "Our own script averages the atoms' charges, and gives any maximum of the density on a bond between two like atoms of a non-metal or metalloid to those atoms.", "Electrons between the atoms, as in an electride, count as an atom's unless the density has a maximum there.", "The values leave out spin–orbit coupling."], "structure": {"cell": {"a": 4.4, "b": 5.325, "c": 9.563}, "sites": [["Ca", "1a", 0, 0, 0], ["Ca", "1g", 0, 0.5, 0.5], ["Au", "1d", 0.5, 0, 0.5], ["Au", "2q", 0, 0, 0.3158], ["Au", "2r", 0, 0.5, 0.1654], ["Zn", "1f", 0.5, 0.5, 0], ["Zn", "4v", 0.5, 0.2516, 0.2492]], "relaxed_in": "r²SCAN", "starting_structure": "a calculated one from the Alexandria database"}, "values": {"mean_charges_e": {"Ca": 1.45, "Au": -0.8, "Zn": 0.22}, "charges_of_unlike_sites_e": {"Au1": -0.71, "Au2": -0.74, "Au3": -0.92, "Zn1": 0.13, "Zn2": 0.25}, "mean_basin_volumes_Å3": {"Ca": 14.2, "Au": 23.3, "Zn": 15.8}}, "ground_state": {"method": "r²SCAN", "program": "our DFT code", "energy_above_hull_meV_per_atom": 17, "magnetic_order": "none"}, "run_times": {"this_property": ["Our DFT code, r²SCAN single point with Bader charges (12 atoms, 392 k-points): 63 s on 4 vCPUs (AMD EPYC)."]}}